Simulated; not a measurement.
{"formula": "La3Cr2N6", "space_group": "I4/mmm", "property": "electric field gradients and quadrupole couplings", "method": {"name": "r²SCAN", "program": "dft", "known_error": "In our tests on 74 crystals, none a known magnet or with a U, 83 quadrupole couplings lay typically 10% from the measured ones, but small ones can be far off, and in four salts with nearly degenerate d orbitals Fe's Mössbauer splittings were mostly 1.6 to 3 times too large."}, "notes": ["The gradients are for atoms at rest. Vzz is the tensor's principal value of largest size. A coupling is the size of eQVzz/h, for the isotope's tabulated quadrupole moment Q (Stone, IAEA, INDC(NDS)-0833, 2021). A site's number counts its element's sites in the structure's order.", "The gradients are those of the magnetic state, whose order, uneven filling of the orbitals or slight distortion can give a site a gradient or an asymmetry that the structure's symmetry forbids. Where it makes a site's atoms differ, the largest is given. An NQR line leaves out the hyperfine field of that order, which would split it.", "The remaining notes are on the crystal's structure and ground state.", "r²SCAN can give a metal moments that are too large, or that the real one lacks, and can choose the wrong order."], "caution": "Some of these results are doubtful; see the notes after them.", "values": {"sites": {"La1": {"Vzz_1e21_V_per_m2": -8.94, "asymmetry": 0.0, "isotope": "139La", "quadrupole_coupling_size_MHz": 44.5, "highest_NQR_line_MHz": 9.54}, "La2": {"Vzz_1e21_V_per_m2": -6.38, "asymmetry": 0.0, "isotope": "139La", "quadrupole_coupling_size_MHz": 31.8, "highest_NQR_line_MHz": 6.81}, "Cr": {"Vzz_1e21_V_per_m2": 2.2, "asymmetry": 0.0, "isotope": "53Cr", "quadrupole_coupling_size_MHz": 8.0, "highest_NQR_line_MHz": 4.0}, "N1": {"Vzz_1e21_V_per_m2": 0.67, "asymmetry": 0.0, "Vzz_axis": "along c (towards a neighbouring Cr)", "isotope": "14N", "quadrupole_coupling_size_MHz": 0.332, "highest_NQR_line_MHz": 0.249}, "N2": {"Vzz_1e21_V_per_m2": -2.25, "asymmetry": 0.01, "Vzz_axis": "at right angles to c", "isotope": "14N", "quadrupole_coupling_size_MHz": 1.11, "highest_NQR_line_MHz": 0.837}}}, "structure": {"cell": {"a": 3.846, "c": 20.057}, "sites": [["La", "2a", 0, 0, 0], ["La", "4e", 0, 0, 0.1802], ["Cr", "4e", 0, 0, 0.3982], ["N", "4e", 0, 0, 0.3066], ["N", "8g", 0, 0.5, 0.0865]], "relaxed_in": "r²SCAN", "starting_structure": "a calculated one from the Materials Project"}, "ground_state": {"method": "r²SCAN", "program": "dft", "energy_above_hull_meV_per_atom": 111, "magnetic_order": "antiferromagnetic"}, "notes_on_the_results": {"notes": ["By Löwdin's projections, N1's p orbital along the axis of Vzz holds 1.31 electrons, and the two across it 1.38 each on average; N2's p orbital along the axis of Vzz holds 1.38 electrons, and the two across it 1.35 each on average. These counts move charge from anions to cations, so they compare only between sites with like neighbours, and to about 0.03 electron. So small an imbalance says little about the gradient.", "At La1, La2 and Cr, a coarser mesh of k-points may change the gradient by up to a quarter, or by 0.04 × 10²¹ V/m² where it is small."]}, "run_times": {"this_property": ["r²SCAN single point with electric field gradients, 2 runs (11 atoms, spin-polarised): 41 s (675 k-points) and 68 s (1,600 k-points) on 16 vCPUs (AMD EPYC).", "r²SCAN single point (11 atoms, 675 k-points, spin-polarised): 64 s on 16 vCPUs (Intel Xeon).", "Together these used 46 vCPU-minutes."]}}